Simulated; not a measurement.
{"material": "amorphous SiO₂/largely crystalline HfO₂ with an oxide layer of 50% Sc and 50% V", "family": "dipole layers between amorphous silica and largely crystalline hafnia", "design": {"dopant": "Sc", "codopant": "V", "share": 50}, "added_cations_1e14_per_cm2": {"Sc": 3.63, "V": 3.63}, "method": "Learned potentials made this structure. NEP89 quenched the two films, and PET-MAD relaxed them, and then, with every mass set to 25 u, melted the middle of the stack at 5000 K, held it at 3200 K for 4.5 ps, cooled it to 1400 K in 9 ps and then to 100 K, and relaxed it. r²SCAN at 500 eV (PAW, Γ point, dipole correction) then relaxed it for up to 12 steps, towards 0.12 eV/Å. Atoms tagged 0 stayed where the potentials put them, and those tagged 2 moved as one body. The undoped stacks' and crystalline oxides' values were calculated beforehand in the DFT code, with the same PAW files. A threshold shift is the vacuum step of a blank, which is the same stack with a layer of HfO₂, less this stack's.", "check_against_measurements": "This method missed its check: for six elements, differences between mean shifts were 0.32 V off, where 0.25 was allowed and predicting no change gives 0.44. That supports a large change's direction, and not its size. The other quantities are unchecked. Measured with Sc alone, in other stacks: −0.05 V for a whole film of its oxide, with fixed charge taken out (Adachi et al., ECS Transactions 11(4), 157, 2007). No measured shift was compared for V.", "limits": "There is no silicon channel, gate metal or fixed charge, and the layer was put at the interface by hand. The potentials have no explicit long-range electrostatics. PET-MAD's energies favour large dipoles more than r²SCAN's do, so it probably exaggerates differences between layers. The slab's free faces can set its gap. The melt's height is fixed by an assumed volume for each oxide, which the added thickness mostly repeats.", "note": "This is one small glass. Its step scatters from glass to glass by 0.6 to 1.2 V, depending on the layer, so only the mean of many is a prediction. A state's shares are as the DFT code divides it among the atoms, and another division would give other shares.", "zero_of_the_shifts": "The blank only adds HfO₂ to HfO₂, which should shift nothing, yet its vacuum step lies 0.26 ± 0.05 V from that of the stack with no layer, for an unknown cause. So the zero of these shifts is unsure by about that much, and those from the blank were mostly more negative than the measured ones. This layer's mean shift is negative from the blank and positive from the stack with no layer, so the calculation doesn't show which way it moves a threshold.", "threshold_shift_of_all_cells_V": {"mean": -0.174, "standard_error": 0.071, "cells": 126, "mean_from_the_stack_with_no_layer": 0.092}, "r2SCAN": {"vacuum_step_hafnia_less_silica_eV": -2.303, "slab_gap_eV": 1.56, "highest_filled_state_shares": {"Si": 0.02, "O": 0.93, "Hf": 0.02, "Sc": 0.02, "V": 0.0}, "lowest_empty_state_shares": {"Si": 0.0, "O": 0.24, "Hf": 0.03, "Sc": 0.0, "V": 0.73}, "threshold_shift_V": 1.341, "largest_force_left_eV_per_angstrom": 0.08, "dopants": {"Sc": {"effective_coordination_number": 4.32, "oxygen_bond_angstrom": 2.04, "share_of_its_oxygens_on_Si": 0.13, "share_of_its_oxygens_on_Hf": 0.53}, "V": {"effective_coordination_number": 4.16, "oxygen_bond_angstrom": 1.737, "share_of_its_oxygens_on_Si": 0.06, "share_of_its_oxygens_on_Hf": 0.53}}, "Si_O_Si_bridges": 47, "oxygens_on_one_Si": 3, "O_O_bonds": 0}, "structure_from_the_learned_potentials": {"cell_angstrom": [10.5, 10.5, 29.0], "elements": "Si O Si O O Si Si O Si O O O O Si O Si O O O O Si O Si O O Si Si Si O O O O Si O O Si O O O Si O O O Si O Si O O O O O O O Si Si O O O O O O O Si Si Si O Si O O Si O O Hf Hf Hf Hf Hf O O O Hf Hf O Hf Hf O O O O O O Hf O O O O O O Hf Hf O Hf O O O O O O Hf O O O Hf O Hf O Hf Hf O O O O O Hf O Hf O O O O O Hf Hf O Hf Hf O O O O O O O O Sc V O V O O O O Sc O O O O V V Sc O O Sc O O O O O", "tags": "111100101001000000000101111000010101001010100010101100110001111111110011222122222111221121121212111112121112121222121121221212121221122121112122111111111111111111111111", "positions_angstrom": [[7.116, 4.784, 8.852], [5.345, 2.665, 11.917], [1.122, 0.988, 12.51], [1.166, 9.852, 12.404], [0.617, 8.298, 5.534], [5.634, 7.336, 8.214], [5.567, 4.124, 11.301], [6.863, 6.361, 8.664], [10.381, 9.074, 11.747], [8.092, 10.269, 7.61], [0.619, 5.64, 5.669], [5.048, 8.025, 9.54], [3.835, 1.949, 5.043], [0.667, 4.243, 6.499], [4.625, 6.351, 7.388], [8.202, 0.136, 6.015], [4.425, 3.103, 7.285], [7.179, 9.641, 5.204], [0.771, 4.534, 8.098], [8.822, 2.155, 8.244], [4.677, 1.736, 8.123], [5.868, 4.122, 9.676], [8.435, 2.931, 6.877], [2.52, 8.688, 9.25], [6.905, 4.846, 11.954], [3.025, 5.937, 11.227], [3.079, 0.941, 10.497], [1.352, 7.004, 6.13], [7.817, 1.752, 5.893], [5.42, 7.312, 5.042], [9.778, 3.491, 6.177], [0.041, 9.124, 10.123], [3.579, 0.453, 5.686], [8.28, 2.739, 11.52], [2.006, 3.444, 6.067], [3.746, 8.592, 10.299], [9.753, 10.49, 5.535], [1.272, 7.04, 7.763], [3.378, 7.518, 11.448], [5.799, 8.831, 5.608], [3.968, 10.102, 10.877], [2.869, 7.014, 5.581], [2.515, 1.577, 11.881], [7.788, 0.97, 8.658], [6.238, 1.427, 8.447], [0.658, 9.84, 6.031], [8.43, 4.681, 9.783], [2.009, 0.063, 5.477], [0.177, 6.242, 10.048], [0.725, 9.852, 7.64], [8.104, 0.566, 10.176], [8.504, 5.659, 14.82], [3.978, 0.544, 7.264], [3.627, 3.347, 5.889], [0.192, 6.098, 11.666], [1.74, 0.585, 9.66], [5.976, 8.555, 7.201], [4.214, 4.76, 5.29], [7.401, 4.099, 7.4], [1.688, 5.624, 12.102], [10.347, 7.551, 12.281], [3.942, 1.907, 9.556], [8.344, 4.306, 11.361], [1.232, 5.872, 8.895], [8.618, 1.103, 11.65], [4.276, 5.04, 11.635], [1.216, 9.65, 9.143], [9.589, 5.013, 12.127], [4.566, 9.791, 5.125], [4.319, 6.324, 5.786], [10.26, 1.471, 11.813], [2.66, 5.672, 9.649], [6.797, 4.437, 22.426], [9.384, 2.684, 23.525], [4.134, 9.686, 23.517], [2.452, 4.555, 18.754], [9.386, 9.684, 23.522], [8.237, 0.937, 23.95], [5.388, 6.185, 21.942], [2.666, 6.186, 22.137], [1.55, 4.437, 22.429], [5.032, 6.299, 19.874], [4.286, 1.047, 16.85], [0.023, 2.684, 19.824], [9.383, 6.183, 23.524], [5.428, 4.44, 23.901], [9.315, 4.372, 20.028], [1.202, 7.97, 20.321], [0.178, 7.939, 23.891], [5.98, 9.36, 18.064], [1.226, 0.883, 20.049], [1.55, 7.937, 22.421], [8.476, 10.111, 18.389], [8.236, 4.437, 23.953], [5.837, 6.656, 15.293], [0.177, 4.432, 23.899], [6.467, 7.912, 20.222], [4.024, 1.068, 19.887], [2.316, 7.955, 18.582], [2.703, 1.213, 18.133], [3.343, 9.715, 18.336], [6.799, 7.932, 22.423], [9.181, 1.006, 20.339], [2.663, 2.689, 22.141], [0.751, 9.11, 18.129], [1.133, 1.448, 14.063], [6.477, 4.54, 20.166], [0.139, 2.679, 21.943], [5.52, 1.596, 13.572], [7.918, 6.183, 22.131], [3.874, 7.979, 20.092], [5.384, 2.695, 21.941], [6.8, 0.937, 22.423], [2.663, 9.688, 22.129], [10.387, 9.674, 19.77], [5.426, 0.938, 23.89], [5.046, 2.792, 19.857], [4.944, 9.69, 19.787], [8.237, 7.93, 23.95], [3.938, 4.524, 20.192], [7.913, 2.688, 22.136], [2.987, 7.94, 23.948], [6.616, 0.664, 20.276], [4.134, 2.688, 23.527], [9.141, 8.054, 19.872], [1.548, 0.936, 22.423], [8.564, 6.14, 18.428], [2.987, 0.935, 23.948], [5.873, 10.256, 14.723], [0.136, 9.688, 21.937], [5.428, 7.937, 23.894], [7.614, 7.992, 18.436], [7.773, 4.24, 18.619], [2.986, 4.44, 23.958], [4.135, 6.187, 23.527], [10.17, 6.233, 19.815], [5.386, 9.682, 21.934], [3.846, 3.075, 18.153], [4.12, 2.395, 14.646], [1.255, 0.861, 16.706], [0.143, 6.182, 21.944], [9.867, 2.78, 15.719], [0.177, 0.932, 23.897], [7.91, 9.684, 22.141], [5.029, 2.954, 16.221], [0.139, 1.284, 15.48], [1.34, 2.903, 18.311], [7.952, 1.068, 19.114], [7.043, 4.229, 16.782], [6.564, 2.389, 18.586], [7.421, 0.902, 12.826], [4.08, 4.944, 16.209], [8.164, 3.742, 15.277], [5.99, 6.532, 18.017], [8.959, 2.474, 18.412], [6.646, 2.586, 14.84], [1.078, 6.141, 18.379], [7.546, 7.021, 15.037], [4.718, 6.419, 16.64], [7.867, 9.928, 14.07], [7.933, 8.059, 16.36], [9.42, 0.143, 15.197], [4.867, 9.75, 16.42], [3.757, 7.852, 16.445], [9.042, 9.852, 12.225], [7.642, 7.955, 13.677], [3.587, 6.228, 18.346], [1.27, 4.411, 20.359]]}, "structure_after_r2SCAN": {"cell_angstrom": [10.5, 10.5, 29.0], "elements": "Si O Si O O Si Si O Si O O O O Si O Si O O O O Si O Si O O Si Si Si O O O O Si O O Si O O O Si O O O Si O Si O O O O O O O Si Si O O O O O O O Si Si Si O Si O O Si O O Hf Hf Hf Hf Hf O O O Hf Hf O Hf Hf O O O O O O Hf O O O O O O Hf Hf O Hf O O O O O O Hf O O O Hf O Hf O Hf Hf O O O O O Hf O Hf O O O O O Hf Hf O Hf Hf O O O O O O O O Sc V O V O O O O Sc O O O O V V Sc O O Sc O O O O O", "tags": "111100101001000000000101111000010101001010100010101100110001111111110011222122222111221121121212111112121112121222121121221212121221122121112122111111111111111111111111", "positions_angstrom": [[7.114, 4.785, 8.847], [5.348, 2.661, 11.915], [1.133, 0.965, 12.512], [1.168, 9.831, 12.412], [0.617, 8.298, 5.534], [5.634, 7.336, 8.214], [5.568, 4.121, 11.294], [6.863, 6.361, 8.664], [10.382, 9.056, 11.742], [8.092, 10.269, 7.61], [0.619, 5.64, 5.669], [5.043, 8.015, 9.544], [3.835, 1.949, 5.043], [0.667, 4.243, 6.499], [4.625, 6.351, 7.388], [8.202, 0.136, 6.015], [4.425, 3.103, 7.285], [7.179, 9.641, 5.204], [0.771, 4.534, 8.098], [8.822, 2.155, 8.244], [4.677, 1.736, 8.123], [5.867, 4.122, 9.675], [8.435, 2.931, 6.877], [2.515, 8.684, 9.251], [6.91, 4.823, 11.959], [3.024, 5.93, 11.221], [3.079, 0.935, 10.493], [1.352, 7.004, 6.13], [7.817, 1.752, 5.893], [5.42, 7.312, 5.042], [9.778, 3.491, 6.177], [0.041, 9.12, 10.123], [3.579, 0.453, 5.686], [8.306, 2.728, 11.527], [2.006, 3.444, 6.067], [3.741, 8.583, 10.297], [9.753, 10.49, 5.535], [1.272, 7.04, 7.763], [3.37, 7.511, 11.452], [5.799, 8.831, 5.608], [3.962, 10.094, 10.875], [2.869, 7.014, 5.581], [2.518, 1.563, 11.884], [7.788, 0.97, 8.658], [6.238, 1.427, 8.447], [0.658, 9.84, 6.031], [8.424, 4.667, 9.783], [2.009, 0.063, 5.477], [0.179, 6.236, 10.046], [0.725, 9.852, 7.64], [8.102, 0.56, 10.179], [8.608, 5.685, 14.942], [3.978, 0.544, 7.264], [3.627, 3.347, 5.889], [0.194, 6.083, 11.66], [1.733, 0.58, 9.672], [5.976, 8.555, 7.201], [4.214, 4.76, 5.29], [7.401, 4.099, 7.4], [1.689, 5.604, 12.098], [10.359, 7.536, 12.281], [3.943, 1.904, 9.56], [8.348, 4.291, 11.356], [1.233, 5.87, 8.888], [8.634, 1.092, 11.645], [4.278, 5.036, 11.636], [1.213, 9.648, 9.14], [9.586, 5.004, 12.129], [4.566, 9.791, 5.125], [4.319, 6.324, 5.786], [10.272, 1.446, 11.817], [2.66, 5.674, 9.646], [6.734, 4.451, 22.481], [9.322, 2.698, 23.579], [4.071, 9.7, 23.572], [2.426, 4.564, 18.804], [9.324, 9.698, 23.577], [8.175, 0.951, 24.005], [5.325, 6.199, 21.996], [2.603, 6.2, 22.192], [1.488, 4.451, 22.483], [5.002, 6.306, 19.916], [4.275, 1.057, 16.884], [-0.002, 2.693, 19.879], [9.321, 6.197, 23.579], [5.365, 4.454, 23.956], [9.284, 4.372, 20.086], [1.17, 7.989, 20.367], [0.115, 7.953, 23.945], [5.954, 9.364, 18.116], [1.183, 0.888, 20.132], [1.488, 7.951, 22.476], [8.462, 10.13, 18.47], [8.173, 4.451, 24.007], [5.919, 6.684, 15.415], [0.114, 4.446, 23.953], [6.419, 7.928, 20.289], [4.004, 1.095, 19.931], [2.299, 7.965, 18.61], [2.71, 1.229, 18.162], [3.313, 9.739, 18.4], [6.737, 7.946, 22.477], [9.14, 1.028, 20.435], [2.601, 2.703, 22.195], [0.725, 9.117, 18.182], [1.14, 1.418, 14.073], [6.432, 4.565, 20.208], [0.076, 2.693, 21.997], [5.559, 1.604, 13.571], [7.855, 6.197, 22.185], [3.832, 7.981, 20.119], [5.322, 2.709, 21.996], [6.738, 0.951, 22.477], [2.6, 9.702, 22.184], [10.364, 9.678, 19.823], [5.364, 0.952, 23.944], [5.011, 2.822, 19.899], [4.905, 9.699, 19.829], [8.175, 7.944, 24.005], [3.883, 4.538, 20.259], [7.85, 2.702, 22.191], [2.924, 7.954, 24.002], [6.583, 0.669, 20.335], [4.071, 2.702, 23.582], [9.109, 8.067, 19.949], [1.485, 0.95, 22.478], [8.556, 6.153, 18.507], [2.924, 0.949, 24.003], [5.93, 10.289, 14.763], [0.073, 9.702, 21.992], [5.365, 7.951, 23.948], [7.6, 8.009, 18.513], [7.76, 4.248, 18.672], [2.924, 4.454, 24.012], [4.073, 6.201, 23.581], [10.148, 6.242, 19.864], [5.324, 9.696, 21.989], [3.847, 3.108, 18.187], [4.123, 2.364, 14.636], [1.266, 0.86, 16.741], [0.08, 6.196, 21.998], [9.865, 2.747, 15.738], [0.115, 0.946, 23.951], [7.847, 9.698, 22.195], [5.002, 2.976, 16.195], [0.161, 1.264, 15.5], [1.332, 2.893, 18.382], [7.933, 1.086, 19.2], [7.106, 4.214, 16.821], [6.566, 2.408, 18.673], [7.46, 0.919, 12.854], [4.108, 4.973, 16.215], [8.19, 3.756, 15.282], [5.994, 6.535, 18.084], [8.953, 2.46, 18.467], [6.631, 2.658, 14.833], [1.06, 6.151, 18.437], [7.635, 7.038, 15.148], [4.731, 6.439, 16.687], [7.907, 9.929, 14.075], [8.012, 8.076, 16.466], [9.463, 0.108, 15.22], [4.884, 9.77, 16.426], [3.779, 7.881, 16.508], [9.042, 9.834, 12.224], [7.712, 7.945, 13.77], [3.581, 6.214, 18.366], [1.227, 4.429, 20.409]]}, "run_times": ["melt and quench of 2 cells with the learned potential PET-MAD, 64 runs (168 atoms): 1,994 to 5,073 s each on 4 vCPUs (AMD EPYC, Intel Xeon).", "r²SCAN relaxation, 128 runs (168 atoms): 128 to 999 s each on 16 vCPUs (AMD EPYC, Intel Xeon).", "HSE06 single point, 4 runs (168 atoms): 721 to 1,553 s each on 16 vCPUs (AMD EPYC, Intel Xeon)."]}